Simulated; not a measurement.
{"formula": "C8H9N5O2S", "space_group": "P-1", "property": "relaxed structure and formation energy", "method": {"name": "r²SCAN+rVV10", "program": "dft", "known_error": "On molecular and organic crystals with hydrogen in our tests, none with a Hubbard U, it put 14 formation energies 0.1 eV per atom below their measured enthalpies, and made volumes 5% too small, on average. Its competing phases and elements may have used any of our builds. Put on one zero, their energies agreed within 0.13 meV per atom in nine of ten, but about one magnetic run in fifty ended in another state."}, "notes": ["The hull is built from a list of measured and predicted phases of these elements, in the same method. Most of those were relaxed by a learned potential and then loosely by DFT, which in a few left the potential's cell as it was.", "The formation energy leaves out zero-point energy, which matters with so much hydrogen, and in our tests those of compounds rich in N–H bonds lay 0.06 to 0.19 eV per atom below their measured enthalpies.", "The cohesive energy is relative to free atoms, and not to free molecules.", "An organic compound can lie far above the hull and still keep, since its bonds change only over high barriers.", "The groups are judged by their atoms' distances, and leave out bonds to metals.", "A label such as C1 counts that element's sites, in the structure's order.", "The formation energy is relative to graphite, H₂ molecules, O₂ molecules, N₂ molecules and orthorhombic S₈.", "Our list of phases has no other structure of this formula, so none was compared.", "In a crystal of molecules, the gap in r²SCAN+rVV10 was typically 35 to 45% narrower than by G₀W₀ in our tests."], "structure": {"cell": {"a": 6.605, "b": 7.157, "c": 11.266, "alpha": 91.87, "beta": 94.04, "gamma": 110.75}, "sites": [["C", "2i", 0.0609, 0.2784, 0.4603], ["C", "2i", 0.0397, 0.8093, 0.7488], ["C", "2i", 0.0804, 0.738, 0.6394], ["C", "2i", 0.1421, 0.1383, 0.2416], ["C", "2i", 0.2446, 0.2251, 0.453], ["C", "2i", 0.2826, 0.1559, 0.3428], ["C", "2i", 0.3949, 0.2435, 0.5622], ["C", "2i", 0.4343, 0.217, 0.8751], ["H", "2i", 0.0291, 0.3325, 0.5454], ["H", "2i", 0.177, 0.0859, 0.1569], ["H", "2i", 0.1516, 0.1797, 0.9512], ["H", "2i", 0.2202, 0.6932, 0.6341], ["H", "2i", 0.3056, 0.4239, 0.9206], ["H", "2i", 0.311, 0.141, 0.6277], ["H", "2i", 0.4509, 0.3947, 0.605], ["H", "2i", 0.4235, 0.1139, 0.3341], ["H", "2i", 0.463, 0.7916, 0.4584], ["O", "2i", 0.1229, 0.8609, 0.9792], ["O", "2i", 0.3057, 0.674, 0.8665], ["N", "2i", 0.1055, 0.6849, 0.2462], ["N", "2i", 0.2444, 0.6676, 0.2007], ["N", "2i", 0.2863, 0.2766, 0.9194], ["N", "2i", 0.3831, 0.6215, 0.1514], ["N", "2i", 0.4332, 0.0348, 0.8529], ["S", "2i", 0.2279, 0.8384, 0.8735]], "relaxed_in": "r²SCAN+rVV10", "before_relaxation": {"source": "a measured one from the Crystallography Open Database", "space_group": "P-1", "cell": {"a": 6.899, "b": 7.215, "c": 11.377, "alpha": 92.24, "beta": 93.61, "gamma": 110.5}, "sites": [["C", "2i", 0.0431, 0.2697, 0.4578], ["C", "2i", 0.0472, 0.8088, 0.7489], ["C", "2i", 0.0928, 0.7479, 0.6404], ["C", "2i", 0.1336, 0.1525, 0.2408], ["C", "2i", 0.2249, 0.231, 0.4495], ["C", "2i", 0.2684, 0.1733, 0.3405], ["C", "2i", 0.3707, 0.2513, 0.5584], ["C", "2i", 0.4178, 0.2132, 0.873], ["H", "2i", 0.0116, 0.3084, 0.5309], ["H", "2i", 0.1648, 0.1128, 0.1678], ["H", "2i", 0.175, 0.194, 0.9407], ["H", "2i", 0.2132, 0.7193, 0.6336], ["H", "2i", 0.29, 0.399, 0.9152], ["H", "2i", 0.323, 0.1326, 0.6002], ["H", "2i", 0.3738, 0.3624, 0.6088], ["H", "2i", 0.3904, 0.1478, 0.3335], ["H", "2i", 0.4921, 0.7282, 0.4646], ["O", "2i", 0.1235, 0.8638, 0.9761], ["O", "2i", 0.2998, 0.6779, 0.8676], ["N", "2i", 0.1395, 0.6933, 0.2416], ["N", "2i", 0.2728, 0.6739, 0.1994], ["N", "2i", 0.2746, 0.2717, 0.915], ["N", "2i", 0.409, 0.6251, 0.1528], ["N", "2i", 0.4206, 0.0338, 0.8518], ["S", "2i", 0.2252, 0.8398, 0.873]]}}, "values": {"formation_energy_eV_per_atom": -0.104, "energy_above_hull_meV_per_atom": 288, "cohesive_energy_eV_per_atom": 4.72, "band_gap_eV": 3.81, "gap_is_direct": true, "least_direct_gap_eV": 3.81, "density_g_per_cm3": 1.6, "volume_Å3_per_atom": 9.92, "magnetic_order": "none", "covalent_groups_of_non_metals_per_formula_unit": {"C8H9N5O2S": 1}, "dimensions_of_bonding": 0, "is_polar": false, "nearest_neighbours_Å": {"H–N": 1.01, "C–H": 1.08, "N–N": 1.12, "C–N": 1.32, "C–C": 1.38, "O–S": 1.44}, "neighbours": {"C1, C3, C4 and C6": "1 H at 1.08 Å and 2 C at 1.38 to 1.40 Å (C–C–C 119 to 121°)", "C2": "2 C at 1.39 and 1.40 Å (121° apart) and 1 S at 1.76 Å", "C5": "3 C (1 at 1.39, 1 at 1.40 and 1 at 1.50 Å)", "C7": "3 H at 1.09 Å and 1 C at 1.50 Å", "C8": "3 N (2 at 1.32 and 1 at 1.40 Å)", "H1, H2, H4, H6, H7, H8 and H9": "1 C at 1.08 to 1.09 Å", "H3 and H5": "1 N at 1.01 to 1.02 Å, facing 1 O at 1.91 to 1.96 Å (N–H···O 148 to 160°)", "O1 and O2": "1 S at 1.44 to 1.45 Å", "N1": "1 N at 1.12 Å", "N2": "2 N at 1.12 and 1.24 Å (171° apart)", "N3": "2 H at 1.01 and 1.02 Å (119° apart) and 1 C at 1.32 Å", "N4": "1 N at 1.24 Å and 1 C at 1.40 Å (N–N–C 115°)", "N5": "1 C at 1.32 Å and 1 S at 1.61 Å (C–N–S 122°)", "S": "2 O at 1.44 and 1.45 Å (117° apart), 1 N at 1.61 Å and 1 C at 1.76 Å"}, "lowest_mixture_of_other_formulas": [{"formula": "NH4CH2O2N", "space_group": "Ibam", "share_of_atoms": 0.44, "formation_energy_eV_per_atom": -0.731, "structure_is_from": "the Materials Project"}, {"formula": "C", "share_of_atoms": 0.252}, {"formula": "C3H6N6", "space_group": "P2_1/c", "share_of_atoms": 0.14, "formation_energy_eV_per_atom": -0.23}, {"formula": "(NH4)2S5", "space_group": "P2_1/c", "share_of_atoms": 0.12, "formation_energy_eV_per_atom": -0.3, "structure_is_from": "the Materials Project"}, {"formula": "N2", "space_group": "P4_2/mnm", "share_of_atoms": 0.048, "formation_energy_eV_per_atom": -0.047, "structure_is_from": "the Materials Project"}], "energy_above_that_mixture_meV_per_atom": 288}, "measured": ["The calculation began from the structure of COD 2231263 (Mahmood et al., Acta Crystallographica E, 2011, doi:10.1107/S1600536811026973)."], "notes_on_the_results": {"notes": ["DFT reaches this structure both by itself and after a learned potential has taken the relaxation's first steps. No distortion of lower symmetry was looked for, except any that an order of spins or orbitals brings, so the crystal may be unstable against one.", "Its volume ends 6% smaller than in the measured structure from which it began. The calculation leaves out thermal and zero-point expansion.", "The strongest bonds, judged by their lengths, form separate C₈H₉O₂N₅S groups, and the shortest contact between those is H–O at 1.91 Å. Between atoms other than H it is O–N at 2.86 Å.", "No moments survive from a start with parallel spins.", "The band gap is direct, at the zone-boundary point k = (0.5, 0, −0.5). Here k is in the reciprocal axes of the conventional cell."]}, "run_times": {"relaxation_and_ground_state": ["The learned potential PET-MAD, first guess at the structure, which DFT may not use (50 atoms): 30 s on 4 vCPUs (AMD EPYC).", "r²SCAN+rVV10 single point, 2 runs (50 atoms, 18 k-points, spin-polarised): 18 to 19 s each on 16 vCPUs (Intel Xeon).", "r²SCAN+rVV10 relaxation, 5 runs (50 atoms): from 9 s (18 k-points, 2 steps) to 56 s (18 k-points, 18 steps) on 16 vCPUs (Intel Xeon), summing to 3.0 min.", "r²SCAN+rVV10 single point with band energies, 2 runs (50 atoms, 18 k-points): 18 s (bands at 7 k-points) and 32 s (bands at 88 k-points) on 16 vCPUs (Intel Xeon).", "Together these used 74 vCPU-minutes."]}}